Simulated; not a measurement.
{"formula": "CrNbN", "space_group": "P4/nmm", "property": "surface energy and work function", "of": {"face": "(1 1 0)", "termination": "CrNbN, with CrNbN at 2.14 Å beneath it as cut"}, "method": {"name": "r²SCAN on a slab", "program": "dft", "known_error": "In our r²SCAN tests on four faces of Fe and Ni, work functions were 0.25 to 1.0 eV too low, and Fe's mean surface energy matched measurement; other magnets' are untested."}, "notes": ["The slab was started in the crystal's magnetic order, and no other was tried at the face.", "The surface stress is rough: in our test on one face of a metal, it went from 0.8 to 1.9 N/m with the mesh and the thickness.", "The moments are sizes, for each element's outermost atoms, however deep those lie. Each is within a sphere whose radius is about 0.4 of its atom's shortest bond, so a change in that bond at the face changes the value by that alone.", "The cut breaks 18.9 Cr–Cr (2.52 to 3.03 Å), 18.9 Nb–Nb (3.03 to 3.36 Å), 12.6 Cr–Nb (2.76 Å) and 12.6 Nb–N (2.16 Å) bonds per nm², for the two new faces together.", "The slab is bare and stoichiometric. A learned potential (PET-OMat) chose its cut and starting positions, from which r²SCAN relaxed it. A reconstruction may have been missed, and no other thickness was tried.", "The remaining notes are on the crystal's structure and ground state.", "r²SCAN can give a metal moments that are too large, or that the real one lacks, and can choose the wrong order.", "r²SCAN puts the magnetic metals Cr, Fe and Co too low in energy beside many of their compounds, so this crystal's energy above the hull may be too high."], "structure": {"origin_choice": 2, "cell": {"a": 3.027, "c": 7.405}, "sites": [["Cr", "2c", 0.25, 0.25, 0.0895], ["Nb", "2c", 0.25, 0.25, 0.6745], ["N", "2c", 0.25, 0.25, 0.3636]], "relaxed_in": "r²SCAN", "starting_structure": "a measured one from the Crystallography Open Database", "slab": {"atoms": 60, "thickness_A": 10.7, "surface_cell": {"a": 4.28, "b": 14.81, "gamma": 90.0}}}, "values": {"surface_energy_J_per_m2": 1.93, "work_function_eV": 3.86, "tensile_surface_stress_averaged_over_directions_N_per_m": 2.0, "outer_atoms_move_out_from_slab_middle_A": {"Cr": -0.09, "Nb": -0.07, "N": 0.22}, "moment_within_spheres_of_topmost_atoms_μB": {"Cr": 2.22}, "their_moment_within_spheres_in_the_crystal_μB": {"Cr": 1.33}}, "ground_state": {"method": "r²SCAN", "program": "dft", "energy_above_hull_meV_per_atom": 70, "magnetic_order": "antiferromagnetic"}, "run_times": {"this_property": ["The learned potential PET-OMat, first guess at the structure, which DFT may not use (12 atoms): 13 s on 4 vCPUs (AMD EPYC).", "The learned potential PET-OMat, screening and relaxations of candidate slabs, 3 runs (at most 96 atoms): from 29 s (1 face) to 2.1 min (13 faces) on 16 vCPUs, summing to 3.3 min.", "r²SCAN relaxation in a fixed cell, 3 runs (spin-polarised, cell with vacuum): from 22 s (12 atoms, 144 k-points, 5 steps) to 2.8 min (60 atoms, 27 k-points, 9 steps) on 16 vCPUs (AMD EPYC), summing to 4.8 min.", "r²SCAN single point, 6 runs (spin-polarised): from 15 s (12 atoms, 324 k-points, cell with vacuum) to 2.0 min (60 atoms, 52 k-points, cell with vacuum) on 16 vCPUs (AMD EPYC), summing to 6.4 min.", "Together these used 3.9 vCPU-hours.", "These runs were for 3 cuts of its faces together."]}}